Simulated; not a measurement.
{"formula": "La5BiTe4", "space_group": "I4/mmm", "property": "Bader charges", "method": {"name": "r²SCAN+rVV10, with Bader's analysis of the density", "program": "our DFT code", "known_error": "In our tests on over 100 crystals, our DFT code's and VASP's mean charges of an element differed by 0.01 e in the median, and by about 0.3 e at most, in perchlorates, where our DFT code's match a calculation with all the electrons."}, "notes": ["A Bader charge is not an oxidation state: in a salt it's usually smaller, and in an alloy it also counts how the atoms share the space.", "Our own script averages the atoms' charges, and gives any maximum of the density on a bond between two like atoms of a non-metal or metalloid to those atoms.", "Electrons between the atoms, as in an electride, count as an atom's unless the density has a maximum there.", "The values leave out spin–orbit coupling."], "values": {"mean_charges_e": {"La": 1.51, "Bi": -1.62, "Te": -1.48}, "mean_basin_volumes_Å3": {"La": 24.9, "Bi": 45.4, "Te": 43.1}}, "structure": {"cell": {"a": 4.59, "c": 32.511}, "sites": [["La", "2a", 0, 0, 0], ["La", "4e", 0, 0, 0.2006], ["La", "4e", 0, 0, 0.3998], ["Bi", "2b", 0, 0, 0.5], ["Te", "4e", 0, 0, 0.1005], ["Te", "4e", 0, 0, 0.3]], "relaxed_in": "r²SCAN+rVV10", "starting_structure": "a calculated one from the Alexandria database"}, "ground_state": {"method": "r²SCAN+rVV10", "program": "our DFT code", "energy_above_hull_meV_per_atom": 3, "magnetic_order": "none"}, "run_times": {"this_property": ["Our DFT code, r²SCAN+rVV10 single point with Bader charges (10 atoms, 256 k-points): 46 s on 4 vCPUs (AMD EPYC)."]}}